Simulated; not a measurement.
{"formula": "NaOH", "space_group": "Cmcm", "property": "effective masses", "method": {"name": "r²SCAN+rVV10 without spin–orbit coupling or phonons, as the bare bands' conductivity masses, averaged over each edge's carriers at 300 K", "program": "The DFT code and BoltzTraP2 26.3.1", "known_error": "In our tests against HSE06 with spin–orbit coupling, r²SCAN's mean masses were 8% off for the electrons of 12 semiconductors and 13% off for the holes of nine, which were mostly too light."}, "notes": ["The layers lie in the ac plane.", "A carrier's mass is the harmonic mean over directions.", "The distance to the next band is the least at one k-point, among the states within 0.1 eV of the edge.", "The remaining notes are on the crystal's structure and ground state.", "A real form can lie above another if it is made at high pressure or temperature. DFT can also misrank two forms, as r²SCAN puts rutile above anatase, and hcp Co above bcc.", "The gap in r²SCAN+rVV10 is typically 20 to 30% too narrow, by our tests."], "structure": {"cell": {"a": 3.368, "b": 10.839, "c": 3.357}, "sites": [["Na", "4c", 0, 0.1597, 0.25], ["O", "4c", 0, 0.3697, 0.25], ["H", "4c", 0, 0.4585, 0.25]], "relaxed_in": "r²SCAN+rVV10", "starting_structure": "a calculated one from the Materials Project"}, "values": {"electron_mass_mₑ": 0.51, "electron_masses_by_direction_mₑ": {"along c": 0.48, "along a": 0.49, "along b": 0.57}, "electron_mass_within_layers_mₑ": 0.48, "electron_density_of_states_mass_mₑ": 0.5, "effective_density_of_conduction_states_at_300_K_per_cm3": 9e+18, "conduction_bottom_at": "Γ", "distance_to_the_next_conduction_band_eV": "over 5", "hole_mass_mₑ": 2.2, "hole_masses_by_direction_mₑ": {"along c": 0.94, "along a": 5.8, "along b": 6.4}, "hole_mass_within_layers_mₑ": 1.6, "hole_density_of_states_mass_mₑ": 5.4, "effective_density_of_valence_states_at_300_K_per_cm3": 3.2e+20, "valence_top_at": "Γ", "distance_to_the_next_valence_band_eV": 0.01}, "ground_state": {"method": "r²SCAN+rVV10", "program": "dft", "energy_above_hull_meV_per_atom": 12, "magnetic_order": "none"}, "notes_on_the_results": {"notes": ["Electrons, whose edge lies at Γ: 0.48 mₑ along c, 0.49 along a and 0.57 along b, with a harmonic mean of 0.51. Within the layers the mass runs from 0.48 mₑ along c to 0.49 along a, with a harmonic mean of 0.48. Their density-of-states mass, with all bands and valleys, is 0.50 mₑ. At the edge's own wavevector, the next band lies 5.97 eV higher. Among the states within 0.1 eV of the edge, that vertical distance falls to about 5.44 eV.", "The remaining notes are on the crystal's structure and ground state.", "The crystal lies 12 meV per atom above another structure of this formula, one from the Materials Project in space group Pbcm."]}, "run_times": {"this_property": ["r²SCAN+rVV10 single point with band energies, 5 runs (6 atoms, 189 k-points): from 5 s (bands at 259 k-points) to 8 s (bands at 320 k-points) on 4 vCPUs (AMD EPYC), summing to 35 s.", "BoltzTraP2, band interpolation and Boltzmann transport (6 atoms, 5 bands, 663 irreducible k-points): 14 s on 4 vCPUs (AMD EPYC).", "Together these used 3.3 vCPU-minutes."]}}